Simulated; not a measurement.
{"formula": "HgGa4Sb4Se", "space_group": "R3m", "property": "quasiparticle band gap", "method": {"name": "G₀W₀ from HSE06, without phonons or spin–orbit coupling", "program": "dft", "known_error": "In our tests on six crystals whose gaps in r²SCAN are too narrow to start from, G₀W₀ from HSE06 without spin–orbit coupling was 0.1 to 0.5 eV wider than the measured gap."}, "notes": ["Spin–orbit coupling on Hg and Sb can narrow the gap by tenths of an eV or more where their p or d states form a band edge, above all a degenerate one.", "The DFT code gives the quasiparticle levels, and our own scripts extrapolate them in plane waves and k-points and interpolate them onto a denser mesh of k-points."], "values": {"band_gap_eV": 0.62, "gap_type": "direct", "valence_top_at": "Γ", "conduction_bottom_at": "Γ", "least_direct_gap_eV": 0.62, "numerical_error_eV": 0.06, "quasiparticle_weight_at_valence_top": 0.77, "quasiparticle_weight_at_conduction_bottom": 0.78, "gap_between_the_same_states_in_HSE06_eV": 0.56, "gap_between_the_same_states_with_bare_exchange_eV": 4.8, "band_gap_with_spin_orbit_eV": null}, "structure": {"cell": {"a": 4.317, "c": 52.999}, "sites": [["Hg", "3a", 0, 0, 0], ["Ga", "3a", 0, 0, 0.1992], ["Ga", "3a", 0, 0, 0.4], ["Ga", "3a", 0, 0, 0.5991], ["Ga", "3a", 0, 0, 0.7994], ["Sb", "3a", 0, 0, 0.1494], ["Sb", "3a", 0, 0, 0.5492], ["Sb", "3a", 0, 0, 0.7495], ["Sb", "3a", 0, 0, 0.9487], ["Se", "3a", 0, 0, 0.3544]], "relaxed_in": "r²SCAN+rVV10", "starting_structure": "a calculated one, made by putting other elements into a structure from the Materials Project or the Crystallography Open Database and relaxing it with the learned potential PET-OMat"}, "ground_state": {"method": "r²SCAN+rVV10", "program": "dft", "energy_above_hull_meV_per_atom": 27, "band_gap_eV": 0.21, "band_gap_with_spin_orbit_eV": 0.0, "magnetic_order": "none"}, "notes_on_the_results": {"notes": ["On 49 k-points, with the screening and the empty bands cut off at 100 eV, G₀W₀'s gap is an unconverged 0.76 eV. Extrapolating the mesh, from 25 and 49 points, changes that by 0.00 eV. Extrapolating the basis, by runs with harder PAW files and cutoffs of up to 260 eV on a coarser mesh, and by a remainder that is fitted to higher cutoffs in small cells, changes it by −0.14 eV. The numerical error is about ±0.06 eV, mostly from the basis.", "The gap with spin–orbit coupling isn't given as a value. The coupling leaves r²SCAN with little or no gap. Adding its shifts all the same would leave 0.44 eV, which may be far out."]}, "run_times": {"this_property": ["G₀W₀@HSE06 quasiparticle energies with their ground state, 4 runs (10 atoms): from 34 s (25 k-points, 722 bands, 100 eV screening cutoff) to 3.1 min (4 k-points, 2,817 bands, 260 eV screening cutoff) on 16 vCPUs, summing to 5.2 min.", "G₀W₀@HSE06 quasiparticle energies with their ground state (10 atoms, 49 k-points, 722 bands, 100 eV screening cutoff): 57 s on 60 vCPUs (Intel Xeon).", "G₀W₀@HSE06 quasiparticle energies with their ground state (10 atoms, 4 k-points, 722 bands, 100 eV screening cutoff): 42 s on 4 vCPUs (Intel Xeon).", "r²SCAN+rVV10 single point with band energies, 2 runs (10 atoms, 100 k-points): 14 s (bands at 1 k-point) and 22 s (bands at 7 k-points) on 4 vCPUs (Intel Xeon).", "r²SCAN single point, 2 runs (10 atoms): 7 s (49 k-points) and 19 s (169 k-points) on 4 vCPUs.", "r²SCAN single point with band energies, 3 runs (10 atoms, 100 k-points): from 10 s (bands at 3 k-points) to 36 s (bands at 55 k-points) on 4 vCPUs (Intel Xeon), summing to 59 s.", "r²SCAN+SOC single point with band energies (10 atoms, 64 k-points, with a search for the band edges over many further k-points): 44 s on 16 vCPUs (Intel Xeon).", "r²SCAN single point with band energies (10 atoms, 100 k-points, bands at 1 k-point): 12 s on 4 vCPUs (Intel Xeon).", "Together these used 2.7 vCPU-hours."]}}